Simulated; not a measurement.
{"material": "amorphous Ge₃₂Si₁₀Te₃₆.₅Se₂₁.₅", "family": "chalcogenide glasses", "design": {"Ge": 32, "As": 0, "Sb": 0, "Si": 10, "Ga": 0, "chalcogens": {"Te": 63, "Se": 37}}, "nominal_atomic_percent": {"Ge": 32, "Si": 10, "Te": 36.54, "Se": 21.46}, "method": "A learned potential (a NEP fitted to r²SCAN-D3) cooled 16 melts of about 400 atoms from 1400 K at 0.5 K/ps in LAMMPS. The melts were cooled under 0.1 GPa, which was then released. The densities and neighbours are the potential's, at 300 K, over the 16 that stayed amorphous. The mean coordination counts an atom's neighbours, which lie within 1.18 times the sum of the covalent radii. The neighbours are counted in the same way. The rest are means over small cells, which the potential quenched faster. r²SCAN-D3 in the DFT code relaxed the atoms without spin, in a cell whose volume the potential had set, and HSE06 was run on the result. A gap lies between a cell's highest filled and lowest empty levels at Γ. The gap without tail states leaves about four orbitals per hundred atoms out of each band. The formation energy is from the elements' crystals, with no correction. The quench is many orders of magnitude faster than any real melt's, and the glass has no hydrogen or pores, so a deposited film may be denser or lighter. This composition may crystallise or unmix when it is really melted. In tests r²SCAN-D3 lowered the potential's resting cells by 20 to 75 meV/atom, so the potential's structures are approximate.", "check_against_measurements": {"summary": "This method's density was compared with 44 bulk chalcogenide glasses. It was 5% low on average and 12% low at worst, and a change between any two was off by 4.4% (root mean square). Between like glasses of one series it did no better than keeping the volume of an atom constant. The error follows the composition, for a reason that is unchecked. Ge–As–Se glasses with at most 25% Ge and at least 60% Se were 6 to 10% too light and GeS₂ 12%, while selenides with 33 to 40% Ge were within 2%, glasses with Ga within about 3%, and tellurides 0 to 5% too light. The number density is the same quantity over the known mean mass, so it has the same errors. No deposited film was compared, and nor was any gap, formation energy or coordination number.", "properties": {"density": {"bar": "met", "least_change_taken_as_resolved": "13%"}, "number density": {"bar": "met", "least_change_taken_as_resolved": "13%"}}}, "density_g_per_cm3": {"mean": 4.686, "standard_error": 0.007}, "atoms_per_nm3": {"mean": 31.487, "standard_error": 0.045}, "mean_coordination": {"mean": 2.874, "standard_error": 0.006}, "formation_energy_ev_per_atom": {"mean": -0.053, "standard_error": 0.004}, "r2scan_gap_ev": {"mean": 0.671, "standard_error": 0.051}, "r2scan_gap_without_tail_states_ev": {"mean": 1.221, "standard_error": 0.037}, "hse06_gap_ev": {"mean": 0.983, "standard_error": 0.054}, "hse06_gap_without_tail_states_ev": {"mean": 1.584, "standard_error": 0.04}, "each_glass_density_g_per_cm3": [4.689, 4.654, 4.751, 4.67, 4.713, 4.666, 4.671, 4.718, 4.655, 4.674, 4.678, 4.67, 4.668, 4.692, 4.709, 4.699], "neighbours": {"Ge": {"Ge": {"number": 0.669, "distance_angstrom": 2.556}, "Si": {"number": 0.044, "distance_angstrom": 2.438}, "Se": {"number": 0.729, "distance_angstrom": 2.487}, "Te": {"number": 2.168, "distance_angstrom": 2.725}}, "Si": {"Ge": {"number": 0.142, "distance_angstrom": 2.438}, "Si": {"number": 0.125, "distance_angstrom": 2.35}, "Se": {"number": 2.198, "distance_angstrom": 2.294}, "Te": {"number": 1.534, "distance_angstrom": 2.539}}, "Se": {"Ge": {"number": 1.086, "distance_angstrom": 2.487}, "Si": {"number": 1.024, "distance_angstrom": 2.294}, "Te": {"number": 0.004, "distance_angstrom": 2.78}}, "Te": {"Ge": {"number": 1.899, "distance_angstrom": 2.725}, "Si": {"number": 0.42, "distance_angstrom": 2.539}, "Se": {"number": 0.003, "distance_angstrom": 2.78}, "Te": {"number": 0.045, "distance_angstrom": 2.852}}}, "small_cells": {"asked": 6, "relaxed": 6, "with_hse06": 6, "whose_relaxation_ended_early": 0, "with_crystalline_order": 0}, "run_times": ["a learned potential's quench at 0.5 K/ps in LAMMPS, 4 melts to a run, 4 runs (400 to 401 atoms): 6,822 to 7,426 s each on 4 vCPUs (AMD EPYC).", "a learned potential's quench of 6 small cells in LAMMPS (79 atoms): 278 s on 4 vCPUs (AMD EPYC).", "r²SCAN-D3 relaxation, 6 runs (79 to 80 atoms): 119 to 247 s each on 16 vCPUs (AMD EPYC).", "r²SCAN-D3 single point, 6 runs (79 to 80 atoms): 12 to 20 s each on 16 vCPUs (AMD EPYC, Intel Xeon).", "HSE06 single point, 6 runs (79 to 80 atoms): 29 to 60 s each on 16 vCPUs (AMD EPYC)."]}